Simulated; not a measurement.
{"formula": "AlC3NS2Cl5", "space_group": "P-1", "property": "Bader charges", "method": {"name": "r²SCAN+rVV10, with Bader's analysis of the density", "program": "our DFT code", "known_error": "In our tests on over 100 crystals, our DFT code's and VASP's mean charges of an element differed by 0.01 e in the median, and by about 0.3 e at most, in perchlorates, where our DFT code's match a calculation with all the electrons."}, "notes": ["Sites are numbered by element in the order of the structure's list, and are given only where an element's atoms differ by 0.05 e or more.", "A Bader charge is not an oxidation state: in a salt it's usually smaller, and in an alloy it also counts how the atoms share the space.", "Our own script averages the atoms' charges, and gives any maximum of the density on a bond between two like atoms of a non-metal or metalloid to those atoms."], "caution": "The crystal's structure or ground state is in some doubt; see the notes after the results.", "values": {"mean_charges_e": {"Al": 2.46, "C": 0.22, "N": -1.33, "S": 0.76, "Cl": -0.66}, "charges_of_unlike_sites_e": {"C1": 0.64, "C2": 0.2, "C3": -0.17, "S1": 1.14, "S2": 0.38, "Cl1": -0.82, "Cl2": -0.1, "Cl3": -0.8, "Cl4": -0.78, "Cl5": -0.82}, "mean_basin_volumes_Å3": {"Al": 4.5, "C": 9.1, "N": 15.1, "S": 20.5, "Cl": 32.7}}, "structure": {"cell": {"a": 6.973, "b": 7.133, "c": 11.359, "alpha": 105.89, "beta": 101.88, "gamma": 98.92}, "sites": [["Al", "2i", 0.2002, 0.2049, 0.3096], ["C", "2i", 0.3285, 0.4844, 0.9056], ["C", "2i", 0.3445, 0.6026, 0.0307], ["C", "2i", 0.4845, 0.3828, 0.8768], ["N", "2i", 0.1719, 0.4638, 0.8086], ["S", "2i", 0.1781, 0.3329, 0.6747], ["S", "2i", 0.4435, 0.2482, 0.7203], ["Cl", "2i", 0.0863, 0.9381, 0.8226], ["Cl", "2i", 0.1641, 0.7244, 0.0667], ["Cl", "2i", 0.2143, 0.5046, 0.4224], ["Cl", "2i", 0.2424, 0.0258, 0.4356], ["Cl", "2i", 0.4384, 0.2074, 0.2172]], "relaxed_in": "r²SCAN+rVV10", "starting_structure": "a measured one from the Crystallography Open Database"}, "ground_state": {"method": "r²SCAN+rVV10", "program": "our DFT code", "energy_above_hull_meV_per_atom": 92, "magnetic_order": "none"}, "notes_on_the_results": {"notes": ["The basins leave out 3% of the cell, where the density is under 0.001 electrons per bohr³.", "The remaining notes are on the crystal's structure and ground state.", "In our tests on crystals of molecules, so narrow a gap in r²SCAN+rVV10 was typically 25 to 40% narrower than HSE06's, which may itself be too narrow."]}, "run_times": {"this_property": ["Our DFT code, r²SCAN+rVV10 single point with Bader charges (24 atoms, 84 k-points): 42 s on 16 vCPUs (Intel Xeon)."]}}